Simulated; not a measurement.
{"formula": "Co2TiSi", "space_group": "Fm-3m", "property": "relaxed structure and ground state", "method": {"name": "LDA", "program": "dft", "in_general": "The crystal is relaxed with density functional theory in a plane-wave PAW code, using LDA, the local density approximation, with spin. DFT starts from a learned potential's guess (PET-MAD or PET-OMat) where that lies near the starting structure, and from the starting structure too where the guess goes far. A few collinear magnetic orders are tried wherever a moment survives, and the relaxation keeps the starting symmetry unless such an order lowers it. All this is at 0 K, for perfectly ordered crystals, without zero-point energy, spin–orbit coupling, a Hubbard U or long-range dispersion forces.", "caveats": ["Its PAW files were made for PBE, and in tests two programs' LDA formation energies typically differed by 0.01 eV per atom, and by 0.02 in oxides."]}, "values": {"volume_Å3_per_atom": 11.1, "density_g_per_cm3": 7.25, "formation_energy_eV_per_atom": -0.749, "band_gap_eV": 0.0, "magnetic_order": "ferromagnetic", "net_spin_moment_μB_per_formula_unit": 1.43, "largest_atomic_spin_moment_μB": 0.7}, "structure": {"cell": {"a": 5.621}, "sites": [["Co", "8c", 0.25, 0.25, 0.25], ["Ti", "4a", 0, 0, 0], ["Si", "4b", 0.5, 0.5, 0.5]], "relaxed_in": "LDA", "starting_structure": "a calculated one from the Materials Project", "before_relaxation": {"space_group": "Fm-3m", "cell": {"a": 5.716}, "sites": [["Co", "8c", 0.25, 0.25, 0.25], ["Ti", "4a", 0, 0, 0], ["Si", "4b", 0.5, 0.5, 0.5]]}}, "notes_on_the_results": {"notes": ["Relaxed Co₂TiSi: space group Fm-3m, 4 atoms in the primitive cell, 11.10 Å³ per atom, 7.25 g/cm³", "Neighbours: Co has 4 Si at 2.43 Å, 4 Ti at 2.43 Å and 6 Co at 2.81 Å. Ti has 8 Co at 2.43 Å and 6 Si at 2.81 Å. Si has 8 Co at 2.43 Å and 6 Ti at 2.81 Å. The shortest Ti–Ti distance is 3.97 Å and Si–Si 3.97 Å.", "Formation energy: −0.749 eV per atom, from ferromagnetic hcp Co (space group P6_3/mmc), ω-Ti (space group P6/mmm; LDA puts this form 24 meV per atom lower than hcp Ti) and Si (space group Fd-3m).", "Magnetism: ferromagnetic, with a net moment of 1.43 μB per formula unit (μ₀M = 0.376 T). The moments within atomic spheres, whose radii are about 0.4 of each atom's shortest bond and so grow with it, are Co 0.70 μB.", "This is the lowest state found from eight collinear starts. On the structure relaxed from parallel spins, rougher runs with fewer k-points give the states these energies in meV per Co, by the share of Co–Co pairs that are opposed: parallel, 0; half at 2.81 Å (0.4 μB on Co), +8.6; no moments, +13.1. With each relaxed and with the full k-points, the best other state lies 12.9 meV per Co higher. An order that turns over less often, as with two layers up and two down, or unevenly, as with one spin in four, lies closer to parallel spins, at +6.0 meV per Co with the full k-points, but isn't counted as the best other state.", "Band gap (LDA): none, so it is a metal. The density of states at the Fermi level, averaged over about 0.1 eV, is 0.91 per eV per atom. Its spin polarisation is 4%, in favour of the minority spin. It isn't a half-metal: the minority spin has a gap of 0.48 eV, but the Fermi level lies 0.23 eV above it."]}, "run_times": {"this_calculation": ["LDA single point, 5 runs: from 3 s (4 atoms, 9×9×9 k-mesh, light settings) to 6 s (8 atoms, 512 k-points, spin-polarised, light settings) on 4 vCPUs, summing to 24 s.", "LDA single point (8 atoms, 2,916 k-points, spin-polarised): 9 s on 16 vCPUs (AMD EPYC).", "LDA relaxation, 3 runs (4 atoms): from 9 s (17×17×17 k-mesh, spin-polarised, 4 steps) to 13 s (18×18×18 k-mesh, 5 steps) on 4 vCPUs, summing to 32 s.", "LDA relaxation, 2 runs (spin-polarised): 6 s (4 atoms, 18×18×18 k-mesh, 4 steps) and 8 s (8 atoms, 500 k-points, 6 steps) on 16 vCPUs (AMD EPYC).", "LDA single point, 5 runs (spin-polarised, light settings): from 3 s (4 atoms, 9×9×9 k-mesh) to 42 s (16 atoms, 256 k-points) on 4 vCPUs, summing to 1.8 min.", "LDA single point, 3 runs (8 atoms, 512 k-points, spin-polarised, light settings): 18 to 45 s each on 16 vCPUs (AMD EPYC), summing to 1.8 min.", "LDA single point with band energies, 2 runs (4 atoms, 18×18×18 k-mesh, spin-polarised): 7 s (bands at 11 k-points) and 9 s (bands at 177 k-points) on 4 vCPUs (Intel Xeon).", "Together these used 47 vCPU-minutes."]}}